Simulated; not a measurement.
{"formula": "Ca4MgAu", "space_group": "F-43m", "property": "surface energy and work function", "of": {"face": "(1 1 0)", "terminations": ["Mg, with 5 Ca at 0.39 Å beneath it as cut", "Ca6Mg2Au2, with Mg at 1.60 Å beneath it as cut"]}, "method": {"name": "r²SCAN on a slab", "program": "dft", "known_error": "In our r²SCAN tests, work functions were 0.2 eV too low on average and up to 0.7 (37 faces of 16 crystals), and five elements' mean surface energies within 21% of measurement; compounds' are untested."}, "notes": ["The surface stress is rough: in our test on one face of a metal, it went from 0.8 to 1.9 N/m with the mesh and the thickness.", "The cut breaks 13.2 Ca–Ca (3.70 to 3.94 Å), 6.6 Ca–Au (3.01 to 3.70 Å), 6.6 Ca–Mg (3.58 to 3.72 Å) and 2.0 Mg–Mg (3.20 Å) bonds per nm², for the two new faces together.", "The slab's two sides differ, so its energy and stress are their means, and any pair of numbers is in the order of the terminations.", "The slab is bare and stoichiometric. A learned potential (PET-OMat) chose its cut and starting positions, from which r²SCAN relaxed it, with its middle held. A reconstruction may have been missed, and no other thickness was tried.", "The values leave out spin–orbit coupling."], "structure": {"cell": {"a": 14.633}, "sites": [["Ca", "16e", 0.0969, 0.0969, 0.0969], ["Ca", "24f", 0.3094, 0, 0], ["Ca", "24g", 0.5556, 0.25, 0.25], ["Mg", "16e", 0.3273, 0.3273, 0.3273], ["Au", "16e", 0.8902, 0.8902, 0.8902]], "relaxed_in": "r²SCAN", "starting_structure": "a calculated one from the Materials Cloud three-dimensional crystals database, as copied in the data set Massive Atomic Diversity", "slab": {"atoms": 48, "thickness_A": 10.3, "surface_cell": {"a": 10.35, "b": 14.63, "gamma": 90.0}}}, "values": {"mean_surface_energy_J_per_m2": 0.65, "work_function_eV": [2.94, 2.79], "mean_tensile_surface_stress_averaged_over_directions_N_per_m": 0.1, "outer_atoms_move_out_from_slab_middle_A": [{"Mg": -0.31}, {"Ca": {"least": -0.12, "greatest": 0.18}, "Mg": -0.26, "Au": -0.54}]}, "ground_state": {"method": "r²SCAN", "program": "dft", "energy_above_hull_meV_per_atom": 0, "magnetic_order": "none"}, "notes_on_the_results": {"notes": ["Another cut of this face gives 0.66 J/m², as the mean of its two sides."]}, "run_times": {"this_property": ["The learned potential PET-OMat, first guess at the structure, which DFT may not use (24 atoms): 13 s on 4 vCPUs (Intel Xeon).", "The learned potential PET-OMat, screening and relaxations of candidate slabs, 3 runs (at most 112 atoms): from 80 s (1 face) to 4.5 min (8 faces) on 16 vCPUs (AMD EPYC), summing to 7.2 min.", "r²SCAN relaxation in a fixed cell, 7 runs (48 atoms, cell with vacuum): from 63 s (16 k-points, 4 steps) to 2.3 min (16 k-points, 5 steps) on 16 vCPUs (AMD EPYC), summing to 11 min.", "r²SCAN single point, 10 runs: from 62 s (48 atoms, 36 k-points, cell with vacuum) to 2.7 min (24 atoms, 312 k-points) on 16 vCPUs (AMD EPYC), summing to 17 min.", "Together these used 9.4 vCPU-hours.", "These runs were for 7 cuts of its faces together."]}}